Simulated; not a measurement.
{"material": "amorphous La₂Hf₂O₇", "defect": "Zr in place of Hf", "method": "These results are calculated by density functional theory, in the hybrid HSE06 unless a key names another functional. The film is modelled by 6 periodic cells, with no surface, which were chosen from 8 for a low energy and a wide gap. First the learned potential PET-MAD-S 1.6 quenched them from the melt at about 80 K/ps, with springs to keep hot anions from pairing. r²SCAN then aged each by keeping whichever of over 100 local disturbances lowered it, and r²SCAN+rVV10 relaxed it to zero stress. Plain r²SCAN then relaxed its atoms once more. Each site is a random Hf atom of a cell. The film only relaxes about the defect, and isn't melted or annealed with it, so an impurity that was there during growth may be bonded otherwise. Our plane-wave PAW DFT code relaxed each charge at fixed volume and spin, first in r²SCAN (500 eV) from distorted starts and from the neighbouring charges' structures, and then in HSE06 (450 eV) from the best of those, at Γ. Spin–orbit coupling and zero-point motion are left out. Charged cells have Kumagai and Oba's correction, and vertical levels that of Gake et al., both in our own code, with the film's dielectric constants from perturbation theory in r²SCAN, at Γ in one to three of its cells.", "known_error": "In our tests, mostly on vacancies, H and main-group guests in oxides and nitrides, a site's thermodynamic level in HSE06 moved by 0.05 eV in VASP at the same structures (root mean square), by 0.2 in a cell four times as large, and by 0.2 with 60% more starts, which moved a mean of six sites by 0.1. Most hardly moved, and a few by 1 eV or more. Those starts moved HSE06's vertical levels by 0.4 eV, and formation energies in both HSE06 and r²SCAN by 0.2, apart from two sites in Si₃N₄. Where we compared them, HSE06's gaps of such cells lay from about 1.5 eV under measured ones (SiO₂ and AlN) to about 1 over (Nb₂O₅), so whether a level near an edge is in a real film's gap isn't settled.", "check_against_measurements": "In HSE06, eleven vertical levels in amorphous oxides were 0.9 eV from measured absorption, photoemission and detrapping energies (root mean square), which misses our bar of 0.6, though an absorption also has the attraction that these leave out. The error in a change was 1.2 eV, against 2.1 for predicting none. HSE06's thermodynamic levels in two silicate glasses failed against redox potentials in melts: under 80% of pairs were in order, and changes were worse than predicting none. A melt compensates each charge and these cells don't, and the errors follow the defect's charge, by about 1 eV for each unit.", "definitions": "A level is the Fermi level at which two relaxed charges are equal in energy, whatever barrier lies between them. A vertical level keeps the atoms of its first charge, and has no attraction between electron and hole. Each method's edges are its own highest filled and lowest empty levels of the same cell with nothing added. They can be tail states, and they and the film's own traps can lie on the miscoordinated atoms that a fast quench leaves. U is the level at which a charge gains an electron less that at which it loses one. It is given only at sites where every carrier is on or beside the defect, and the spin on the Zr changes in both steps with no bond between anions made or broken, so its mean needn't be the difference of the mean levels. A carrier counts as spread if under about half of it lies in a sphere of 15 atoms' volume. So small a cell can't hold a shallow, hydrogen-like state. A state with no unpaired electron is spin-restricted. Each method has its own state of each charge, which is the lowest that it found, except that one with a spread carrier has to be 0.7 eV lower to count, and one with a carrier trapped elsewhere 0.5 eV. Charges that weren't tried can be lower, as the film itself can trap further carriers. A bond is any contact within 0.45 Å of the covalent radii's sum that no third atom bridges at over 80°. Formation energies have the Fermi level at the method's own valence edge, and exchange atoms with ω-Zr and hcp Hf. They leave out what the glass itself gained, where undoing the defect shows a gain. If the Zr held all the change, its formal valence would be the charge plus 4. An atom's spin or share is that in its Voronoi cell.", "charges_tried": ["+1", "0", "−1"], "site": "5 of 6", "place_angstrom": [4.62, 1.49, 10.52], "bonds_of_the_Hf_that_was_there_in_r2scan": "O at 2.05, O at 2.06, O at 2.06, O at 2.11, O at 2.13, O at 2.19 Å", "the_host_cells_atoms_by_number_of_bonds_in_r2scan": {"Hf": {"5": 2, "6": 14, "7": 4}, "La": {"5": 2, "6": 7, "7": 5, "8": 5, "9": 1}, "O": {"3": 24, "4": 44, "5": 2}}, "structure_before_relaxing_made_from_the_r2scan_host": {"lattice_angstrom": [[11.899, -0.365, -0.231], [-0.368, 11.691, 0.046], [-0.236, 0.042, 11.936]], "positions_angstrom": {"Hf1": [4.36, 4.83, 10.42], "Hf2": [-0.36, 4.42, 7.81], "Hf3": [10.73, 1.44, 4.86], "Hf4": [8.72, 1.17, 11.61], "Hf5": [6.65, 6.74, 0.29], "Hf6": [11.74, 10.72, 6.38], "Hf7": [5.4, 2.03, 7.09], "Hf8": [2.79, 7.73, 11.57], "Hf9": [5.61, 8.45, 5.95], "Hf10": [6.0, 10.25, 0.56], "Hf11": [6.5, 5.55, 7.18], "Hf12": [2.76, 11.02, 0.64], "Hf13": [8.7, 8.66, 7.18], "Hf14": [7.12, 3.21, 9.58], "Hf15": [0.74, 11.74, 2.92], "Hf16": [0.23, 8.79, 0.29], "Hf17": [10.09, 6.16, 1.78], "Hf18": [5.5, 7.94, 9.35], "Hf19": [1.85, 5.92, 2.36], "La20": [-0.14, 8.06, 8.84], "La21": [0.71, 4.79, 11.11], "La22": [3.4, 2.8, 1.83], "La23": [7.31, 3.71, 1.19], "La24": [11.99, 7.3, 4.8], "La25": [2.93, 6.33, 7.58], "La26": [9.12, 5.72, 10.31], "La27": [10.98, 2.93, 1.85], "La28": [7.02, 1.03, 3.57], "La29": [3.44, -0.05, 5.24], "La30": [1.87, 1.81, 8.21], "La31": [3.19, 10.28, 8.99], "La32": [7.8, 8.74, 3.3], "La33": [9.36, 0.71, 7.9], "La34": [5.45, 5.25, 4.05], "La35": [9.36, 4.45, 4.96], "La36": [8.66, 9.44, 10.55], "La37": [0.07, 0.48, 10.92], "La38": [1.88, 3.38, 5.0], "La39": [3.7, 8.69, 3.12], "O40": [1.29, 7.78, 7.06], "O41": [9.64, 0.12, 10.1], "O42": [6.62, 1.69, 10.95], "O43": [0.68, 1.42, 6.04], "O44": [7.0, 8.5, 1.05], "O45": [8.78, 3.09, 10.68], "O46": [7.85, 4.75, 8.45], "O47": [10.32, 2.72, 6.73], "O48": [5.09, 5.92, 8.73], "O49": [0.65, 10.6, 4.66], "O50": [2.71, 0.61, 10.42], "O51": [10.71, 8.88, 6.57], "O52": [8.85, 2.06, 4.51], "O53": [3.42, 2.11, 6.47], "O54": [6.28, 10.62, 2.55], "O55": [11.52, 3.2, 4.21], "O56": [5.49, 9.63, 10.47], "O57": [7.5, 9.18, 5.56], "O58": [4.84, 6.54, 6.11], "O59": [4.14, 9.15, 0.79], "O60": [2.59, 5.08, 9.62], "O61": [9.22, 4.46, 2.61], "O62": [2.23, 7.07, 4.05], "O63": [4.69, 6.82, 11.15], "O64": [7.81, 10.96, 0.09], "O65": [1.83, 11.06, 7.26], "O66": [4.22, 9.64, 5.16], "O67": [-0.05, 6.1, 2.98], "O68": [11.06, 9.44, 10.42], "O69": [7.27, 1.94, 8.03], "O70": [8.5, 1.77, 1.54], "O71": [8.41, 5.88, 0.6], "O72": [2.38, 1.5, 3.67], "O73": [8.27, 10.13, 8.27], "O74": [9.85, 11.44, 5.93], "O75": [7.48, 5.72, 5.44], "O76": [6.91, 7.59, 7.59], "O77": [1.32, 3.99, 1.63], "O78": [6.42, 4.71, 10.98], "O79": [11.2, 5.35, 9.08], "O80": [2.66, 5.85, 12.44], "O81": [10.92, 1.37, 0.15], "O82": [5.02, 3.19, 9.2], "O83": [7.24, 7.44, 10.39], "O84": [5.66, 3.89, 6.37], "O85": [4.77, 9.0, 7.75], "O86": [11.01, 5.53, 6.2], "O87": [10.32, 7.76, 0.46], "O88": [5.79, 7.75, 3.93], "O89": [1.85, 9.72, 11.23], "O90": [11.32, 0.68, 3.07], "O91": [0.34, 10.52, 1.32], "O92": [1.78, 7.91, 1.48], "O93": [3.21, 4.65, 3.4], "O94": [5.77, 2.87, 2.82], "O95": [1.49, 4.3, 7.12], "O96": [9.46, 7.66, 8.78], "O97": [2.02, 0.97, 1.05], "O98": [0.25, 3.07, 9.37], "O99": [-0.05, 0.22, 8.43], "O100": [5.94, 5.64, 1.81], "O101": [0.79, 7.34, 10.96], "O102": [4.95, 0.15, 0.26], "O103": [3.96, 3.14, 11.55], "O104": [9.7, 7.32, 3.42], "O105": [10.92, 4.94, 0.22], "O106": [3.21, 7.97, 9.54], "O107": [2.75, 10.79, 2.68], "O108": [4.66, 0.71, 8.61], "O109": [5.71, 0.85, 5.55], "Zr110": [4.62, 1.49, 10.52]}}, "gap_in_hse06_ev": 5.45, "gap_in_r2scan_ev": 4.37, "levels": [{"charges": "+1/0", "above_valence_edge_in_hse06_ev": 0.74, "below_conduction_edge_in_hse06_ev": 4.71, "above_valence_edge_in_r2scan_ev": 0.07, "notes_on_hse06": ["Here a carrier lies mainly on the film's atoms beyond the defect's first neighbours at charge +1, in a trap that the film has anyway or that the defect made."]}, {"charges": "0/−1", "above_valence_edge_in_hse06_ev": 4.92, "below_conduction_edge_in_hse06_ev": 0.53, "above_valence_edge_in_r2scan_ev": 4.07}], "vertical_levels": [{"from_charge": "−1", "to_charge": "0", "above_valence_edge_in_hse06_ev": 3.79, "below_conduction_edge_in_hse06_ev": 1.66}], "states_in_hse06": [{"charge": "+1", "unpaired_electrons": 1, "carriers": "some trapped elsewhere in the film", "lowest_of_the_charges_tried_at_fermi_levels": "below 0.74 eV", "formation_energy_in_r2scan_ev": 0.12, "correction_included_in_hse06_ev": 0.01, "bonds_of_the_added_Zr": "O at 2.06, O at 2.06, O at 2.08, O at 2.11, O at 2.14, O at 2.20 Å", "atoms_with_most_spin": [{"atom": "O105", "spin": 0.86, "from_the_added_atom_angstrom": 7.1, "bonds": "Hf at 2.31, La at 2.55, La at 2.59, La at 2.68 Å"}], "other_minima": [{"uncorrected_energy_over_this_in_hse06_ev": 0.13, "unpaired_electrons": 1}], "unpaired_electrons_tried_in_either_method": [1], "starts": {"HSE06": 3, "r²SCAN": 9}, "largest_force_ev_per_angstrom": 0.026, "relaxed_positions_of_atoms_that_moved_over_0.15_angstrom": {"La26": [9.05, 5.79, 10.17], "O67": [-0.1, 6.14, 2.77]}}, {"charge": "0", "unpaired_electrons": 0, "lowest_of_the_charges_tried_at_fermi_levels": "above 0.74 eV and below 4.92 eV", "formation_energy_in_r2scan_ev": 0.19, "bonds_of_the_added_Zr": "O at 2.06, O at 2.06, O at 2.07, O at 2.11, O at 2.14, O at 2.20 Å", "unpaired_electrons_tried_in_either_method": [0], "starts": {"HSE06": 1, "r²SCAN": 8}, "largest_force_ev_per_angstrom": 0.017}, {"charge": "−1", "unpaired_electrons": 1, "carriers": "on or beside the defect", "lowest_of_the_charges_tried_at_fermi_levels": "above 4.92 eV", "formation_energy_in_r2scan_ev": 4.26, "correction_included_in_hse06_ev": 0.13, "bonds_of_the_added_Zr": "O at 2.08, O at 2.11, O at 2.14, O at 2.17, O at 2.22, O at 2.29 Å", "atoms_with_most_spin": [{"atom": "Zr110", "spin": 0.47}, {"atom": "La30", "spin": 0.15, "from_the_added_atom_angstrom": 3.4, "bonds": "O at 2.35, O at 2.36, O at 2.53, O at 2.60, O at 2.66, O at 2.68, O at 2.85, O at 2.88 Å"}], "unpaired_electrons_tried_in_either_method": [1], "starts": {"HSE06": 1, "r²SCAN": 8}, "largest_force_ev_per_angstrom": 0.024, "relaxed_positions_of_atoms_that_moved_over_0.15_angstrom": {"O103": [4.22, 3.22, 11.71]}}]}